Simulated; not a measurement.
{"formula": "RhVO4", "space_group": "I4_1md", "property": "relaxed structure and formation energy", "method": {"name": "r²SCAN", "program": "dft", "known_error": "On oxides and halides in our tests, it missed measured formation enthalpies by 0.07 eV per atom and volumes by 1% on average. Its competing phases and elements may have used any of our builds. Put on one zero, their energies agreed within 0.13 meV per atom in nine of ten, but about one magnetic run in fifty ended in another state."}, "notes": ["The hull is built from a list of measured and predicted phases of these elements, in the same method. Most of those were relaxed by a learned potential and then loosely by DFT, which in a few left the potential's cell as it was.", "In our tests the cohesive energies of 22 transition metals missed by 0.4 eV per atom on average, and a compound carries its elements' errors in proportion.", "A label such as O1 counts that element's sites, in the structure's order.", "The formation energy is relative to fcc Rh, bcc V and O₂ molecules.", "The relaxed crystal is itself among the listed phases, one from the Materials Project."], "caution": "Some of these results are doubtful; see the notes after them.", "structure": {"cell": {"a": 6.483, "c": 5.781}, "sites": [["Rh", "4a", 0, 0, 0], ["V", "4a", 0, 0, 0.5186], ["O", "8b", 0, 0.3096, 0.5218], ["O", "8b", 0, 0.299, 0.9826]], "relaxed_in": "r²SCAN", "before_relaxation": {"source": "a calculated one from the Alexandria database", "space_group": "I4_1md", "cell": {"a": 6.559, "c": 5.924}, "sites": [["Rh", "4a", 0, 0, 0], ["V", "4a", 0, 0, 0.4988], ["O", "8b", 0, 0.3017, 0.5129], ["O", "8b", 0, 0.3019, 0.9872]]}}, "values": {"formation_energy_eV_per_atom": -1.834, "energy_above_hull_meV_per_atom": 24, "cohesive_energy_eV_per_atom": 5.41, "band_gap_eV": 0.37, "gap_is_direct": false, "least_direct_gap_eV": 0.4, "density_g_per_cm3": 5.96, "volume_Å3_per_atom": 10.12, "magnetic_order": "none", "dimensions_of_bonding": 3, "is_polar": true, "nearest_neighbours_Å": {"V–O": 1.8, "Rh–O": 1.94}, "neighbours": {"Rh": "6 O (2 at 1.94, 2 at 2.00 and 2 at 2.02 Å) [RhO₆ octahedron, angles 76 to 102°]", "V": "6 O (2 at 1.80, 2 at 1.89 and 2 at 2.01 Å) [VO₆ octahedron, uneven bonds, angles 82 to 93°]", "O1": "2 V at 1.89 and 2.01 Å and 1 Rh at 2.00 Å", "O2": "1 V at 1.80 Å and 2 Rh at 1.94 and 2.02 Å"}, "shortest_distances_of_other_pairs_Å": {"Rh–V": 2.78, "Rh–Rh": 3.55, "V–V": 3.55}, "lowest_mixture_of_other_formulas": [{"formula": "V2O5", "space_group": "P4/n", "share_of_atoms": 0.583, "formation_energy_eV_per_atom": -2.478, "structure_is_from": "our own calculations"}, {"formula": "Rh2O3", "space_group": "Pbca", "share_of_atoms": 0.417, "formation_energy_eV_per_atom": -0.894, "structure_is_from": "the Materials Project"}], "energy_above_that_mixture_meV_per_atom": -16}, "notes_on_the_results": {"notes": ["A learned potential took the relaxation's first steps, and DFT finished it. Its relaxation looked for no distortion of lower symmetry, except any that an order of spins or orbitals brings. A separate calculation of its harmonic phonons, in the same method, gave an imaginary mode. That may mean that the crystal would distort at 0 K. These values are for the structure as given.", "With a gap as narrow as this crystal's, r²SCAN can put the wrong valley lowest, as it does in Ge.", "Through its 6 O, Rh shares edges with 2 V, and corners with 4 Rh (Rh–O–Rh 127°) and 4 V. Through its 6 O, V shares edges with 2 Rh, and corners with 4 Rh and 4 V (V–O–V 131°).", "The crystal lies 24 meV per atom above another structure of this formula, one from our own calculations in space group Cmcm. That structure has a formation energy of −1.857 eV per atom and 12.0 Å³ per atom, and is listed with 12 atoms in its primitive cell. On its own mesh of k-points, that structure's gap is 0.8 eV in r²SCAN (a full calculation, which looks between those k-points, may find it up to 1 eV narrower, or closed).", "The V₂O₅ in the mixture lies 12 meV per atom below a measured form, which is in space group Pmmn (COD 2020756).", "No lower state came from starting with parallel spins. The first, coarse run had moments, which died in the relaxation.", "The band gap is indirect, from a point near k = (0, 0, 0.66) to a point near k = (0, 0, 0.79). At their nearest, the two edges' k-points lie 0.15 Å⁻¹ apart. The least direct gap lies at a point near k = (0, 0, 0.7). Here k is in the reciprocal axes of the conventional cell.", "In r²SCAN, a gap as narrow as this crystal's is often half the real one, or less."]}, "run_times": {"relaxation_and_ground_state": ["The learned potential PET-OMat, first guess at the structure, which DFT may not use (12 atoms): 10 s on 4 vCPUs (AMD EPYC).", "r²SCAN single point, 5 runs (12 atoms): from 8 s (72 k-points, spin-polarised) to 14 s (5×5×5 k-mesh, spin-polarised, light settings) on 4 vCPUs (AMD EPYC), summing to 47 s.", "r²SCAN relaxation, 2 runs (12 atoms, 7×7×7 k-mesh, spin-polarised): 26 s (10 steps) and 28 s (12 steps) on 16 vCPUs (AMD EPYC).", "r²SCAN single point with band energies, 2 runs (12 atoms, 192 k-points): 7 s (bands at 13 k-points) and 14 s (bands at 96 k-points) on 4 vCPUs (AMD EPYC).", "Together these used 20 vCPU-minutes."]}}